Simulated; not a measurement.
{"formula": "La2(SeO3)3", "space_group": "Pnma", "property": "lattice thermal conductivity", "of": {"temperature_K": 300}, "method": {"name": "the phonons' Boltzmann equation with three-phonon, four-phonon and isotope scattering, and wave-like tunnelling between branches, on forces from r²SCAN", "program": "The DFT code, phono3py 4.13 and FourPhonon 1.3, with our own scripts for the force constants", "known_error": "In our test of r²SCAN near 300 K on 7 crystals with such strongly damped phonons, it was typically a factor of 1.4 from the measured value, and mostly too low."}, "notes": ["The conductivity is a mean over directions, for the perfect lattice as it is at 0 K, whether or not that survives to this temperature.", "The force constants were fitted to the forces in 36 randomly displaced supercells, with Born charges found by perturbation theory with r²SCAN.", "The strongest bonds set the cubic forces' share, which says little of a loosely held atom.", "The carriers' medians are weighted by the heat that each mode carries, and that of the free path needn't be the product of the other two. These medians follow whichever modes still carry the heat, so more scattering can raise them.", "Branches are counted from the lowest at each wavevector.", "The phonons' mesh has 75 wavevectors, and a listed mode's share of the heat is that of all its equivalent wavevectors together. The modes nearest Γ also stand for the longer waves that the mesh misses, so their shares, and those of the lowest frequencies, depend on the mesh.", "Tunnelling between branches is in the conductivity, and is left out of the shares of the heat and of the medians.", "An element's sites are numbered in the order in which the structure lists them.", "Wavevectors q are in the reciprocal axes of the conventional cell.", "The remaining notes are on the crystal's structure and ground state.", "The gap in r²SCAN is typically 20 to 30% too narrow, by our tests."], "caution": "Some of these results are doubtful; see the notes after them.", "values": {"conductivity_W_per_m_K": 1.0, "conductivity_by_axis_W_per_m_K": {"a": 1.1, "b": 0.88, "c": 1.2}, "isotopically_pure_conductivity_W_per_m_K": 1.1, "conductivity_in_100_nm_grains_W_per_m_K": 0.95, "conductivity_by_axis_within_one_100_nm_grain_W_per_m_K": {"a": 0.98, "b": 0.81, "c": 1.1}, "frequency_below_which_heat_is_carried_in_100_nm_grains_cm-1": {"50%": 44, "90%": 207}, "percent_of_heat_by_the_lowest_three_branches_in_100_nm_grains": 46, "lattice_thermal_diffusivity_mm2_per_s": 0.5, "isochoric_heat_capacity_MJ_per_m3_K": 2.1, "heat_carriers": {"median_free_path_nm": 10, "median_speed_km_per_s": 2.0, "median_lifetime_ps": 3.9, "percent_of_heat_capacity_that_carries_half_the_heat": 0.65}, "frequency_below_which_heat_is_carried_cm-1": {"50%": 38, "90%": 182}, "percent_of_heat_by_frequency_cm-1": {"0 to 50": 68, "50 to 100": 14, "100 to 150": 6, "150 to 200": 3, "200 to 250": 1, "250 to 300": 0, "300 to 350": 0, "350 to 400": 2, "400 to 450": 2, "over 450": 4}, "percent_of_heat_by_branch": {"1": 22, "2": 21, "3": 7, "4": 13, "5": 10, "6": 1, "7 to 168": 27}, "modes_that_carry_the_most_heat": [{"branch": 4, "at": "q = (1/5, 0, 0)", "equivalent_wavevectors": 2, "frequency_cm-1": 36, "speed_km_per_s": 4.3, "lifetime_ps": 10, "percent_of_heat": 6.4}, {"branch": 2, "at": "q = (0, 0, 1/5)", "equivalent_wavevectors": 2, "frequency_cm-1": 25, "speed_km_per_s": 2.6, "lifetime_ps": 14, "percent_of_heat": 4.2}, {"branch": 4, "at": "q = (0, 0, 1/5)", "equivalent_wavevectors": 2, "frequency_cm-1": 46, "speed_km_per_s": 4.4, "lifetime_ps": 3.9, "percent_of_heat": 3.2}, {"branch": 2, "at": "q = (1/5, 0, 0)", "equivalent_wavevectors": 2, "frequency_cm-1": 22, "speed_km_per_s": 2.7, "lifetime_ps": 14, "percent_of_heat": 3.2}, {"branch": 5, "at": "q = (0, 1/3, 0)", "equivalent_wavevectors": 2, "frequency_cm-1": 32, "speed_km_per_s": 3.7, "lifetime_ps": 6.6, "percent_of_heat": 3.2}, {"branch": 1, "at": "q = (0, 1/3, 0)", "equivalent_wavevectors": 2, "frequency_cm-1": 13, "speed_km_per_s": 1.6, "lifetime_ps": 31, "percent_of_heat": 3.0}, {"branch": 2, "at": "q = (1/5, 1/3, 1/5)", "equivalent_wavevectors": 8, "frequency_cm-1": 37, "speed_km_per_s": 2.4, "lifetime_ps": 4.5, "percent_of_heat": 3.0}, {"branch": 1, "at": "q = (1/5, 1/3, 0)", "equivalent_wavevectors": 4, "frequency_cm-1": 25, "speed_km_per_s": 2.3, "lifetime_ps": 9.1, "percent_of_heat": 2.9}], "heat_capacity_weighted_anharmonic_linewidth_percent_of_frequency": 4.5, "cubic_forces_at_classical_thermal_displacements_percent_of_harmonic": 15, "four_phonon_percent_of_heat_carrying_phonons_scattering": 15, "tunnelling_percent_of_conductivity": 38}, "structure": {"cell": {"a": 8.476, "b": 14.327, "c": 7.1}, "sites": [["La", "8d", 0.1987, 0.0639, 0.1813], ["Se", "4c", 0.4572, 0.25, 0.408], ["Se", "8d", 0.0478, 0.1245, 0.68], ["O", "4c", 0.1565, 0.25, 0.0682], ["O", "8d", 0.0572, 0.6557, 0.7618], ["O", "8d", 0.0745, 0.0403, 0.8508], ["O", "8d", 0.1149, 0.575, 0.413], ["O", "8d", 0.2004, 0.0974, 0.534]], "relaxed_in": "r²SCAN", "starting_structure": "a measured one from the Crystallography Open Database"}, "ground_state": {"method": "r²SCAN", "program": "dft", "energy_above_hull_meV_per_atom": 0, "magnetic_order": "none"}, "notes_on_the_results": {"notes": ["The conductivity would be 12% higher without four-phonon scattering, and unchanged in the relaxation-time approximation.", "Our own correction for the longest sound waves, which phono3py's mesh samples poorly, gives 13% of the conductivity.", "The grains' walls are taken to scatter every phonon. The conductivity in grains includes 0.40 W/(m K) of tunnelling, which was calculated again with the walls' scattering added to the modes' widths. The values by axis within one grain include tunnelling.", "Tunnelling isn't calculated again for the mean values without four-phonon scattering and with one isotope of each element, but is held at 0.40 W/(m K).", "By the fitted force constants, the lowest optical mode at Γ is 30 cm⁻¹, moving the atoms mostly along c, with 49% of its kinetic energy on La, 33% on Se (31% on Se2) and 19% on O; and the lowest mode of the waves that double the cell, at q = (0, 1/2, 0), is 19 cm⁻¹, moving the atoms mostly along c, with 45% of its kinetic energy on La, 35% on Se (26% on Se2) and 21% on O. Under 40 cm⁻¹ the fit can be off by tens of cm⁻¹, and can hide a weak instability. A mode can be low because its atoms are heavy, so these shares needn't show which atom is held most loosely.", "At 300 K its phonons are strongly damped. Heat then also shifts their frequencies, which is left out, and can change the value by a third or more.", "A separate calculation of its harmonic spectrum, by frozen waves, found no imaginary mode at its own wavevectors.", "The remaining notes are on the crystal's structure and ground state.", "Learned potentials relaxed some other structures of this formula and put them higher, and DFT didn't calculate them, so one may still be lower."]}, "run_times": {"this_property": ["Drawing of randomly displaced supercells: 4 s on 4 vCPUs (Intel Xeon).", "r²SCAN single point, 40 runs: from 18 s (168 atoms, 2 k-points) to 90 s (280 atoms, 2 k-points) on 16 vCPUs (AMD EPYC), summing to 28 min.", "r²SCAN DFPT permittivity and Born charges with their ground state (56 atoms, 12 k-points, further k-points of its own for the field's response): 57 s on 16 vCPUs (AMD EPYC).", "phono3py and FourPhonon, phonon Boltzmann transport with three-phonon scattering and randomly sampled four-phonon processes, after a fit of force constants to given forces (56 atoms, 75 three-phonon q-points): 12 min on 16 vCPUs (AMD EPYC).", "Together these used 11 vCPU-hours."]}}